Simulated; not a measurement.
{"formula": "Sr2IrN", "space_group": "P4/mmm", "property": "Mössbauer parameters", "of": {"nucleus": "193Ir"}, "method": {"name": "r²SCAN+rVV10", "program": "dft", "known_error": "These runs use's own PAW data, which differ from the ground state's."}, "notes": ["Spin–orbit coupling is left out, which can move the gradients at and beside Ir. In our tests it moved some heavy elements' by next to nothing, and Bi's in Bi₂Se₃ by over half."], "values": {"sites": {"Ir": {"isomer_shift_mm_per_s": 1.75, "quadrupole_splitting_mm_per_s": -8.76, "Vzz_1e21_V_per_m2": -56.8, "asymmetry": 0, "Vzz_axis": "along c (towards a neighbouring N)"}}}, "structure": {"cell": {"a": 5.35, "c": 3.761}, "sites": [["Sr", "2e", 0, 0.5, 0.5], ["Ir", "1a", 0, 0, 0], ["N", "1b", 0, 0, 0.5]], "relaxed_in": "r²SCAN+rVV10", "starting_structure": "a calculated one from the Alexandria database"}, "ground_state": {"method": "r²SCAN+rVV10", "program": "dft", "energy_above_hull_meV_per_atom": 7, "magnetic_order": "none"}, "notes_on_the_results": {"notes": ["The parameters are for atoms at rest. Velocities are for the γ ray of 73 keV. The splitting has the sign of eQVzz, for the ground level's tabulated quadrupole moment Q of +751 mb (Stone, IAEA, INDC(NDS)-0833, 2021).", "By Löwdin's projections in the DFT code, Ir's d orbitals hold 7.78 electrons, and dxy + dx²−y² − (dxz + dyz)/2 − dz² is +0.87, with z along the axis of Vzz. These counts move charge from anions to cations, so they compare only between sites with like neighbours, and to about 0.03 electron. A positive imbalance makes Vzz more positive, but uneven p orbitals, which aren't counted, often outweigh it.", "The isomer shift is against Ir metal, from the density at the nucleus by a straight line that is fitted to the measured shifts of 7 sites. So few sites make the known error itself unsure, and five of them are complex ions, which we calculated in salts of our own choice."]}, "run_times": {"this_property": ["r²SCAN+rVV10 single point with electric field gradients (4 atoms, 9,450 k-points): 1.8 min on 4 vCPUs (Intel Xeon).", "r²SCAN+rVV10 single point with electric field gradients on a coarser k-mesh as a check (4 atoms, 3,630 k-points): 28 s on 4 vCPUs (Intel Xeon).", "r²SCAN+rVV10 single point (4 atoms, 1,944 k-points): 18 s on 4 vCPUs (AMD EPYC).", "Together these used 10 vCPU-minutes."]}}